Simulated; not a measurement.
{"material": "Si₀.₄₆₈₇₅Ge₀.₅₃₁₂₅/Si₀.₁₅₆₂₅Ge₀.₈₄₃₇₅ on Si₀.₂₅Ge₀.₇₅(001)", "family": "junctions of silicon, germanium and tin", "design": {"substrate": "Si0.25Ge0.75", "face": "001", "first": "Si0.46875Ge0.53125", "second": "Si0.15625Ge0.84375"}, "junction": "Si₀.₄₆₈₇₅Ge₀.₅₃₁₂₅/Si₀.₁₅₆₂₅Ge₀.₈₄₃₇₅ on Si₀.₂₅Ge₀.₇₅(001)", "substrate": "Si0.25Ge0.75", "face": "001", "method": "VASP. Each layer is strained to the substrate's lattice and relaxed in r²SCAN+rVV10. Its band edges are HSE06's, plus the shift that spin–orbit coupling gives the valence edge in r²SCAN. A superlattice of the two, relaxed in r²SCAN, lines them up. An alloy's conduction edge is the centre of its lowest unfolded valley. Its valence edge comes from the centre of its cell's three top levels, split again by the standard three-band formula, with its parents' calculated splitting under this strain and the cell's own strength of spin–orbit coupling.", "check_against_measurements": {"summary": "Against 19 measured junctions on (001), the barrier for holes missed by 0.10 eV on average, which passed narrowly. Most were measured by only one laboratory each, 17 have pure silicon as one side, and only three differ in tin, by up to 10%. The four barriers for electrons all join silicon to alloys with at most 35% germanium, so those in germanium-rich or tin alloys are unchecked, as are junctions of germanium with its tin alloys, the (110) face and the gaps.", "properties": {"barrier for holes": {"bar": "met", "least_change_taken_as_resolved": "0.2 eV"}, "barrier for electrons": {"bar": "missed, with only four measured junctions against the six needed, though those were 0.05 eV off on average", "least_change_taken_as_resolved": "0.2 eV"}}}, "limits": "The atoms are at rest and the interfaces abrupt. Each layer is taken as coherent and uniform, whether or not it could be grown so. This method's gaps are mostly too small, by up to about 0.3 eV in cubic III–V compounds, 0.5 in cubic II–VI ones and 0.9 in ZnO, so it can close a narrow gap that is really open. Against the centre of the top levels in cells of 256 atoms, in r²SCAN without spin–orbit coupling, an alloy's valence edge was mostly within 0.04 eV, but up to 0.12 too low in alloys of very unlike anions, whose highest, partly localised level lay up to 0.18 above it. The small cell also mixes the valleys, so the conduction edge can lie 0.3 eV above the cell's lowest level, and is then uncertain by about 0.1.", "definition": "A barrier is the step in energy that a carrier meets in passing from the first layer into the second, as the mean of the superlattice's two interfaces. For electrons it is the second layer's conduction edge less the first's, and for holes the first layer's valence edge less the second's.", "barriers_eV": {"HSE06": {"electrons": 0.296, "holes": -0.183}, "HSE06 with spin–orbit coupling": {"electrons": 0.296, "holes": -0.233}}, "alignment_as_calculated": "of type II, with electrons in the first layer and holes in the second, whose edges lie 0.60 eV apart", "first_layer": {"material": "Si0.46875Ge0.53125", "cell": "one special quasirandom structure of 32 atoms", "unstrained_a_by_Vegards_law_A": 5.548, "mean_strain_in_plane_percent": 0.87, "strain_along_growth_axis_percent": -0.9, "mean_tensile_stress_in_plane_GPa": 1.6, "mean_bond_lengths_A": {"Ge–Ge": 2.448, "Si–Ge": 2.405, "Si–Si": 2.369}, "band_gap_eV": {"HSE06": 0.871, "HSE06 with spin–orbit coupling": 0.836}, "HSE06_valleys_above_conduction_edge_eV": {"Δ": [0.2, 0.2, 0.0], "X": [0.32, 0.3, 0.14], "L": [0.43, 0.44, 0.44, 0.45], "Γ": [1.35]}, "splitting_of_top_two_valence_bands_from_its_parents_under_this_strain_eV": 0.087, "small_cells_own_highest_level_above_the_valence_edge_eV": -0.002, "structure_before_relaxing": {"cell_A": [[7.914, 0.0, 0.0], [0.0, 7.914, 0.0], [0.0, 0.0, 11.007]], "symbols": ["Ge", "Ge", "Ge", "Ge", "Si", "Si", "Si", "Ge", "Ge", "Si", "Ge", "Ge", "Si", "Ge", "Ge", "Ge", "Ge", "Si", "Si", "Si", "Si", "Ge", "Si", "Si", "Ge", "Ge", "Ge", "Si", "Si", "Si", "Ge", "Si"], "positions_A": [[0.0, 0.0, 0.688], [1.978, 0.0, 2.064], [1.978, 1.978, 3.44], [0.0, 1.978, 4.815], [0.0, 0.0, 6.191], [1.978, 0.0, 7.567], [1.978, 1.978, 8.943], [0.0, 1.978, 10.319], [0.0, 3.957, 0.688], [1.978, 3.957, 2.064], [1.978, 5.935, 3.44], [0.0, 5.935, 4.815], [0.0, 3.957, 6.191], [1.978, 3.957, 7.567], [1.978, 5.935, 8.943], [0.0, 5.935, 10.319], [3.957, 0.0, 0.688], [5.935, 0.0, 2.064], [5.935, 1.978, 3.44], [3.957, 1.978, 4.815], [3.957, 0.0, 6.191], [5.935, 0.0, 7.567], [5.935, 1.978, 8.943], [3.957, 1.978, 10.319], [3.957, 3.957, 0.688], [5.935, 3.957, 2.064], [5.935, 5.935, 3.44], [3.957, 5.935, 4.815], [3.957, 3.957, 6.191], [5.935, 3.957, 7.567], [5.935, 5.935, 8.943], [3.957, 5.935, 10.319]]}, "structure_after_relaxing": {"cell_A": [[7.914, 0.0, 0.0], [0.0, 7.914, 0.0], [0.0, 0.0, 10.996]], "symbols": ["Ge", "Ge", "Ge", "Ge", "Si", "Si", "Si", "Ge", "Ge", "Si", "Ge", "Ge", "Si", "Ge", "Ge", "Ge", "Ge", "Si", "Si", "Si", "Si", "Ge", "Si", "Si", "Ge", "Ge", "Ge", "Si", "Si", "Si", "Ge", "Si"], "positions_A": [[-0.034, 0.014, 0.711], [1.995, 0.004, 2.068], [2.009, 2.009, 3.458], [-0.027, 1.978, 4.831], [0.024, 0.012, 6.218], [1.994, 0.031, 7.533], [2.009, 1.951, 8.911], [0.0, 1.979, 10.253], [0.026, 3.944, 0.711], [1.995, 3.952, 2.067], [2.009, 5.904, 3.46], [-0.001, 5.935, 4.868], [-0.032, 3.944, 6.218], [1.994, 3.926, 7.532], [2.01, 5.966, 8.912], [-0.004, 5.936, 10.306], [3.992, 0.012, 0.652], [5.918, 0.03, 2.088], [5.904, 1.95, 3.458], [3.982, 1.978, 4.83], [3.933, 0.011, 6.164], [5.921, 0.026, 7.539], [5.905, 2.006, 8.912], [3.957, 1.979, 10.255], [3.929, 3.946, 0.652], [5.918, 3.927, 2.089], [5.905, 5.966, 3.459], [3.958, 5.935, 4.862], [3.99, 3.945, 6.164], [5.921, 3.93, 7.539], [5.904, 5.905, 8.913], [3.961, 5.936, 10.303]]}}, "second_layer": {"material": "Si0.15625Ge0.84375", "cell": "one special quasirandom structure of 32 atoms", "unstrained_a_by_Vegards_law_A": 5.616, "mean_strain_in_plane_percent": -0.36, "strain_along_growth_axis_percent": 0.15, "mean_tensile_stress_in_plane_GPa": -0.4, "mean_bond_lengths_A": {"Ge–Ge": 2.44, "Si–Ge": 2.4, "Si–Si": 2.362}, "band_gap_eV": {"HSE06": 0.984, "HSE06 with spin–orbit coupling": 0.899}, "HSE06_valleys_above_conduction_edge_eV": {"L": [0.0, 0.02, 0.01, 0.01], "Δ": [0.02, 0.02, 0.05], "X": [0.14, 0.15, 0.17], "Γ": [0.44]}, "splitting_of_top_two_valence_bands_from_its_parents_under_this_strain_eV": 0.033, "small_cells_own_highest_level_above_the_valence_edge_eV": -0.0, "structure_before_relaxing": {"cell_A": [[7.914, 0.0, 0.0], [0.0, 7.914, 0.0], [0.0, 0.0, 11.27]], "symbols": ["Si", "Ge", "Ge", "Ge", "Si", "Ge", "Ge", "Ge", "Ge", "Ge", "Ge", "Ge", "Si", "Ge", "Ge", "Ge", "Ge", "Ge", "Si", "Si", "Ge", "Ge", "Ge", "Ge", "Ge", "Ge", "Ge", "Ge", "Ge", "Ge", "Ge", "Ge"], "positions_A": [[0.0, 0.0, 0.704], [1.978, 0.0, 2.113], [1.978, 1.978, 3.522], [0.0, 1.978, 4.931], [0.0, 0.0, 6.339], [1.978, 0.0, 7.748], [1.978, 1.978, 9.157], [0.0, 1.978, 10.565], [0.0, 3.957, 0.704], [1.978, 3.957, 2.113], [1.978, 5.935, 3.522], [0.0, 5.935, 4.931], [0.0, 3.957, 6.339], [1.978, 3.957, 7.748], [1.978, 5.935, 9.157], [0.0, 5.935, 10.565], [3.957, 0.0, 0.704], [5.935, 0.0, 2.113], [5.935, 1.978, 3.522], [3.957, 1.978, 4.931], [3.957, 0.0, 6.339], [5.935, 0.0, 7.748], [5.935, 1.978, 9.157], [3.957, 1.978, 10.565], [3.957, 3.957, 0.704], [5.935, 3.957, 2.113], [5.935, 5.935, 3.522], [3.957, 5.935, 4.931], [3.957, 3.957, 6.339], [5.935, 3.957, 7.748], [5.935, 5.935, 9.157], [3.957, 5.935, 10.565]]}, "structure_after_relaxing": {"cell_A": [[7.914, 0.0, 0.0], [0.0, 7.914, 0.0], [0.0, 0.0, 11.249]], "symbols": ["Si", "Ge", "Ge", "Ge", "Si", "Ge", "Ge", "Ge", "Ge", "Ge", "Ge", "Ge", "Si", "Ge", "Ge", "Ge", "Ge", "Ge", "Si", "Si", "Ge", "Ge", "Ge", "Ge", "Ge", "Ge", "Ge", "Ge", "Ge", "Ge", "Ge", "Ge"], "positions_A": [[-0.005, 0.008, 0.718], [1.951, 0.006, 2.1], [1.994, 1.974, 3.545], [-0.027, 1.979, 4.944], [-0.003, 0.005, 6.32], [1.955, 0.008, 7.698], [1.965, 1.974, 9.132], [-0.001, 1.95, 10.569], [-0.006, 3.948, 0.716], [1.977, 3.951, 2.122], [1.964, 5.94, 3.521], [-0.001, 5.935, 4.968], [-0.003, 3.952, 6.321], [1.951, 3.949, 7.704], [1.969, 5.94, 9.127], [-0.005, 5.963, 10.576], [3.961, 0.004, 0.709], [5.962, 0.032, 2.123], [5.922, 1.974, 3.544], [3.984, 1.974, 4.894], [3.962, 0.031, 6.298], [5.96, 0.004, 7.704], [5.948, 1.974, 9.132], [3.957, 1.978, 10.532], [3.962, 3.953, 0.709], [5.935, 3.926, 2.147], [5.948, 5.941, 3.521], [3.957, 5.94, 4.914], [3.962, 3.927, 6.298], [5.964, 3.953, 7.711], [5.945, 5.94, 9.127], [3.961, 5.936, 10.538]]}}, "superlattice_before_relaxing": {"cell_A": [[7.914, 0.0, 0.0], [0.0, 7.914, 0.0], [0.0, 0.0, 33.367]], "symbols": ["Ge", "Ge", "Ge", "Ge", "Si", "Si", "Si", "Ge", "Ge", "Si", "Ge", "Ge", "Si", "Ge", "Ge", "Ge", "Ge", "Si", "Si", "Si", "Si", "Ge", "Si", "Si", "Ge", "Ge", "Ge", "Si", "Si", "Si", "Ge", "Si", "Ge", "Ge", "Ge", "Ge", "Ge", "Si", "Ge", "Ge", "Ge", "Si", "Si", "Si", "Ge", "Ge", "Ge", "Si", "Si", "Ge", "Ge", "Ge", "Si", "Ge", "Ge", "Ge", "Ge", "Ge", "Ge", "Ge", "Si", "Ge", "Ge", "Ge", "Ge", "Ge", "Si", "Si", "Ge", "Ge", "Ge", "Ge", "Ge", "Ge", "Ge", "Ge", "Ge", "Ge", "Ge", "Ge", "Si", "Ge", "Ge", "Ge", "Ge", "Ge", "Ge", "Ge", "Ge", "Ge", "Si", "Si", "Ge", "Ge", "Ge", "Ge"], "positions_A": [[7.879, 0.014, 0.711], [1.995, 0.004, 2.068], [2.009, 2.009, 3.458], [7.886, 1.978, 4.831], [0.024, 0.012, 6.218], [1.994, 0.031, 7.533], [2.009, 1.951, 8.911], [0.0, 1.979, 10.253], [0.026, 3.944, 0.711], [1.995, 3.952, 2.067], [2.009, 5.904, 3.46], [7.913, 5.935, 4.868], [7.882, 3.944, 6.218], [1.994, 3.926, 7.532], [2.01, 5.966, 8.912], [7.91, 5.936, 10.306], [3.992, 0.012, 0.652], [5.918, 0.03, 2.088], [5.904, 1.95, 3.458], [3.982, 1.978, 4.83], [3.933, 0.011, 6.164], [5.921, 0.026, 7.539], [5.905, 2.006, 8.912], [3.957, 1.979, 10.255], [3.929, 3.946, 0.652], [5.918, 3.927, 2.089], [5.905, 5.966, 3.459], [3.958, 5.935, 4.862], [3.99, 3.945, 6.164], [5.921, 3.93, 7.539], [5.904, 5.905, 8.913], [3.961, 5.936, 10.303], [7.879, 0.014, 11.707], [1.995, 0.004, 13.063], [2.009, 2.009, 14.454], [7.886, 1.978, 15.827], [0.026, 3.944, 11.707], [1.995, 3.952, 13.063], [2.009, 5.904, 14.456], [7.913, 5.935, 15.864], [3.992, 0.012, 11.648], [5.918, 0.03, 13.084], [5.904, 1.95, 14.453], [3.982, 1.978, 15.826], [3.929, 3.946, 11.648], [5.918, 3.927, 13.085], [5.905, 5.966, 14.455], [3.958, 5.935, 15.858], [7.909, 0.008, 17.211], [1.951, 0.006, 18.594], [1.994, 1.974, 20.039], [7.887, 1.979, 21.438], [7.911, 0.005, 22.814], [1.955, 0.008, 24.192], [1.965, 1.974, 25.626], [7.913, 1.95, 27.063], [7.908, 3.948, 17.21], [1.977, 3.951, 18.616], [1.964, 5.94, 20.015], [7.913, 5.935, 21.462], [7.91, 3.952, 22.815], [1.951, 3.949, 24.198], [1.969, 5.94, 25.621], [7.909, 5.963, 27.07], [3.961, 0.004, 17.203], [5.962, 0.032, 18.617], [5.922, 1.974, 20.038], [3.984, 1.974, 21.388], [3.962, 0.031, 22.792], [5.96, 0.004, 24.198], [5.948, 1.974, 25.626], [3.957, 1.978, 27.026], [3.962, 3.953, 17.203], [5.935, 3.926, 18.641], [5.948, 5.941, 20.015], [3.957, 5.94, 21.408], [3.962, 3.927, 22.792], [5.964, 3.953, 24.205], [5.945, 5.94, 25.621], [3.961, 5.936, 27.032], [7.909, 0.008, 28.46], [1.951, 0.006, 29.843], [1.994, 1.974, 31.288], [7.887, 1.979, 32.687], [7.908, 3.948, 28.459], [1.977, 3.951, 29.865], [1.964, 5.94, 31.264], [7.913, 5.935, 32.711], [3.961, 0.004, 28.452], [5.962, 0.032, 29.866], [5.922, 1.974, 31.287], [3.984, 1.974, 32.637], [3.962, 3.953, 28.452], [5.935, 3.926, 29.89], [5.948, 5.941, 31.264], [3.957, 5.94, 32.657]]}, "superlattice_after_relaxing": {"cell_A": [[7.914, 0.0, 0.0], [0.0, 7.914, 0.0], [0.0, 0.0, 33.367]], "symbols": ["Ge", "Ge", "Ge", "Ge", "Si", "Si", "Si", "Ge", "Ge", "Si", "Ge", "Ge", "Si", "Ge", "Ge", "Ge", "Ge", "Si", "Si", "Si", "Si", "Ge", "Si", "Si", "Ge", "Ge", "Ge", "Si", "Si", "Si", "Ge", "Si", "Ge", "Ge", "Ge", "Ge", "Ge", "Si", "Ge", "Ge", "Ge", "Si", "Si", "Si", "Ge", "Ge", "Ge", "Si", "Si", "Ge", "Ge", "Ge", "Si", "Ge", "Ge", "Ge", "Ge", "Ge", "Ge", "Ge", "Si", "Ge", "Ge", "Ge", "Ge", "Ge", "Si", "Si", "Ge", "Ge", "Ge", "Ge", "Ge", "Ge", "Ge", "Ge", "Ge", "Ge", "Ge", "Ge", "Si", "Ge", "Ge", "Ge", "Ge", "Ge", "Ge", "Ge", "Ge", "Ge", "Si", "Si", "Ge", "Ge", "Ge", "Ge"], "positions_A": [[7.879, 0.012, 0.73], [1.994, 0.009, 2.087], [2.008, 2.012, 3.475], [7.887, 1.978, 4.847], [0.025, 0.011, 6.226], [1.994, 0.031, 7.537], [2.008, 1.951, 8.91], [0.001, 1.98, 10.251], [0.015, 3.947, 0.728], [1.995, 3.948, 2.075], [2.011, 5.902, 3.468], [7.915, 5.935, 4.878], [7.883, 3.945, 6.226], [1.994, 3.927, 7.536], [2.009, 5.967, 8.913], [7.909, 5.936, 10.305], [3.993, 0.035, 0.681], [5.92, 0.029, 2.111], [5.906, 1.949, 3.477], [3.982, 1.978, 4.842], [3.931, 0.011, 6.171], [5.92, 0.026, 7.542], [5.905, 2.008, 8.911], [3.956, 1.981, 10.251], [3.94, 3.924, 0.669], [5.917, 3.929, 2.116], [5.903, 5.967, 3.48], [3.956, 5.935, 4.874], [3.99, 3.946, 6.172], [5.921, 3.931, 7.542], [5.904, 5.904, 8.913], [3.96, 5.935, 10.3], [7.878, 0.015, 11.702], [1.997, 0.004, 13.051], [2.011, 1.999, 14.449], [7.886, 1.95, 15.814], [0.028, 3.943, 11.705], [1.993, 3.952, 13.068], [2.009, 5.914, 14.453], [7.907, 5.961, 15.854], [3.993, 0.012, 11.639], [5.915, 0.031, 13.077], [5.902, 1.95, 14.446], [3.983, 1.976, 15.814], [3.926, 3.946, 11.647], [5.919, 3.926, 13.077], [5.905, 5.966, 14.442], [3.965, 5.936, 15.84], [7.91, 0.014, 17.227], [1.956, 0.012, 18.596], [1.998, 1.974, 20.043], [7.888, 1.978, 21.438], [7.912, 0.004, 22.812], [1.954, 0.008, 24.19], [1.964, 1.974, 25.623], [7.914, 1.95, 27.06], [7.898, 3.94, 17.228], [1.985, 3.944, 18.612], [1.967, 5.939, 20.009], [7.915, 5.935, 21.459], [7.911, 3.952, 22.813], [1.95, 3.949, 24.197], [1.968, 5.94, 25.617], [7.909, 5.963, 27.066], [3.962, 0.007, 17.193], [5.958, 0.033, 18.621], [5.92, 1.971, 20.044], [3.984, 1.974, 21.393], [3.961, 0.03, 22.792], [5.962, 0.003, 24.195], [5.95, 1.974, 25.623], [3.956, 1.978, 27.019], [3.974, 3.949, 17.191], [5.929, 3.924, 18.656], [5.947, 5.942, 20.02], [3.956, 5.939, 21.408], [3.962, 3.927, 22.793], [5.966, 3.953, 24.202], [5.946, 5.939, 25.617], [3.961, 5.936, 27.024], [7.908, 0.007, 28.455], [1.953, 0.005, 29.829], [2.0, 1.967, 31.274], [7.886, 1.979, 32.653], [7.91, 3.948, 28.455], [1.981, 3.953, 29.862], [1.969, 5.947, 31.259], [7.906, 5.937, 32.688], [3.962, 0.003, 28.442], [5.96, 0.033, 29.858], [5.915, 1.979, 31.272], [3.984, 1.973, 32.631], [3.959, 3.953, 28.442], [5.932, 3.926, 29.874], [5.944, 5.936, 31.249], [3.963, 5.943, 32.657]]}, "run_times": ["r²SCAN+rVV10 relaxation of a strained layer in VASP, 2 runs (32 atoms): 1,174 to 4,111 s each on 16 vCPUs (AMD EPYC, Intel Xeon).", "r²SCAN and HSE06 levels of a strained layer in VASP, 2 runs (32 atoms): 2,152 to 4,453 s each on 16 vCPUs (AMD EPYC, Intel Xeon).", "r²SCAN levels of a strained layer, without and with spin–orbit coupling, in VASP, 2 runs (32 atoms): 581 to 752 s each on 16 vCPUs (AMD EPYC, Intel Xeon).", "r²SCAN relaxation of the superlattice in VASP (96 atoms): 648 s on 60 vCPUs (AMD EPYC)."]}